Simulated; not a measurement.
{"formula": "W2FeRh9", "space_group": "P4/mmm", "property": "magnetic ground state among collinear orders", "method": {"name": "r²SCAN", "program": "dft", "known_error": "On metals of V to Ni other than oxides and halides in our tests, it told rightly whether a magnet has a net moment or is an antiferromagnet in 82 of 96, made strong magnets' net moments 14% too large on average, and gave moments to 13 of 22 that have no magnetic order. Its competing phases and elements may have used any of our builds. Put on one zero, their energies agreed within 0.13 meV per atom in nine of ten, but about one magnetic run in fifty ended in another state."}, "notes": ["The moments are spins alone, and a site's is that within a sphere whose radius is about 0.4 of its atom's shortest bond.", "A label such as Rh4 counts that element's sites, in the structure's order.", "The values with spin–orbit coupling rest on a further run, with no atom moved and the spins started along c. All the others leave it out.", "r²SCAN puts the magnetic metals Cr, Fe and Co too low in energy beside many of their compounds, so one that has been made can seem unstable, most of all where that element is among its competing phases.", "Plain r²SCAN's moments in the antiferromagnetic metals that we tested were about right where the measured ones are large, but 1 to 2 μB too high where those are about 2 μB or less. Plain r²SCAN also gives moments, small or large, to many metals that have no magnetic order."], "caution": "Some of these results are doubtful; see the notes after them.", "values": {"magnetic_order": "antiferromagnetic", "kind_of_order_is_decided_in_this_method": true, "net_moment_μB_per_formula_unit": 0.0, "site_moments_μB": {"Fe": [3.51, -3.51], "Rh4": [0.09, -0.09, 0.0]}, "with_spin_orbit": {"sizes_of_spin_moments_μB": {"Fe": 3.51}}, "without_it_on_the_same_k_points": {"sizes_of_spin_moments_μB": {"Fe": 3.51}}, "list_of_orders": [{"order": "the ground state's order (spins opposed in half of the Fe–Fe pairs at 3.82 Å and all at 11.44 Å)", "energy_meV_per_magnetic_atom": -12.2}, {"order": "spins opposed in half of the Fe–Fe pairs at 3.82 Å and none at 11.44 Å", "energy_meV_per_magnetic_atom": -11.2}, {"order": "spins opposed in none of the Fe–Fe pairs at 3.82 Å and all at 11.44 Å", "energy_meV_per_magnetic_atom": -5.5}, {"order": "parallel spins", "energy_meV_per_magnetic_atom": 0}, {"order": "spins opposed in all of the Fe–Fe pairs at 3.82 Å and none at 11.44 Å", "energy_meV_per_magnetic_atom": 42}]}, "structure": {"cell": {"a": 3.82, "c": 11.448}, "sites": [["W", "2g", 0, 0, 0.3271], ["Fe", "1a", 0, 0, 0], ["Rh", "1c", 0.5, 0.5, 0], ["Rh", "2e", 0, 0.5, 0.5], ["Rh", "2h", 0.5, 0.5, 0.3347], ["Rh", "4i", 0, 0.5, 0.1692]], "relaxed_in": "r²SCAN", "starting_structure": "a calculated one from the Alexandria database"}, "ground_state": {"method": "r²SCAN", "program": "dft", "energy_above_hull_meV_per_atom": 7}, "notes_on_the_results": {"notes": ["By their coarse meshes of k-points, the list's energies can be several meV off.", "Spins are opposed in half of the Fe–Fe pairs at 3.82 Å and in all at 5.40 Å. The spins form alternating (101) layers, 3.6 Å apart.", "This is the lowest state found from eight collinear starts. The list's distances and energies, per Fe, are from rougher runs with fewer k-points, on the structure relaxed from parallel spins. With the two compared states relaxed and with the full k-points, this state lies 15.7 meV per Fe below parallel spins. The list leaves out further states, from +47 up."]}}